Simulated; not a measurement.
{"formula": "Ba2Rh3Ir2B4", "space_group": "Fmmm", "property": "Mössbauer parameters", "of": {"nucleus": "193Ir"}, "method": {"name": "r²SCAN", "program": "dft", "known_error": "These runs use's own PAW data, which differ from the ground state's."}, "notes": ["Spin–orbit coupling is left out, which can move the gradients at and beside Ir. In our tests it moved some heavy elements' by next to nothing, and Bi's in Bi₂Se₃ by over half."], "structure": {"cell": {"a": 5.599, "b": 10.525, "c": 11.311}, "sites": [["Ba", "8i", 0, 0, 0.357], ["Rh", "4a", 0, 0, 0], ["Rh", "8e", 0.25, 0.25, 0], ["Ir", "8f", 0.25, 0.25, 0.25], ["B", "16m", 0, 0.1677, 0.1283]], "relaxed_in": "r²SCAN", "starting_structure": "a calculated one, made by putting other elements into a structure from the Materials Project or the Crystallography Open Database and relaxing it with the learned potential PET-OMat"}, "values": {"sites": {"Ir": {"isomer_shift_mm_per_s": 0.88, "quadrupole_splitting_mm_per_s": 5.31, "Vzz_1e21_V_per_m2": 34.4, "asymmetry": 0.05, "Vzz_axis": "along b"}}}, "ground_state": {"method": "r²SCAN", "program": "dft", "energy_above_hull_meV_per_atom": 7, "magnetic_order": "none"}, "notes_on_the_results": {"notes": ["The parameters are for atoms at rest. Velocities are for the γ ray of 73 keV. The splitting has the sign of eQVzz, for the ground level's tabulated quadrupole moment Q of +751 mb (Stone, IAEA, INDC(NDS)-0833, 2021).", "By Löwdin's projections in the DFT code, Ir's d orbitals hold 7.82 electrons, and dxy + dx²−y² − (dxz + dyz)/2 − dz² is −0.38, with z along the axis of Vzz. These counts move charge from anions to cations, so they compare only between sites with like neighbours, and to about 0.03 electron. A positive imbalance makes Vzz more positive, but uneven p orbitals, which aren't counted, often outweigh it.", "The isomer shift is against Ir metal, from the density at the nucleus by a straight line that is fitted to the measured shifts of 7 sites. So few sites make the known error itself unsure, and five of them are complex ions, which we calculated in salts of our own choice."]}, "run_times": {"this_property": ["r²SCAN single point with electric field gradients (11 atoms, 1,215 k-points): 34 s on 4 vCPUs (Intel Xeon).", "r²SCAN single point with electric field gradients on a coarser k-mesh as a check (11 atoms, 640 k-points): 25 s on 4 vCPUs (Intel Xeon).", "r²SCAN single point (11 atoms, 640 k-points): 12 s on 16 vCPUs (AMD EPYC).", "Together these used 7.1 vCPU-minutes."]}}